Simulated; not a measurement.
{"material": "amorphous Tb₀.₆P₀.₄O₁.₉ on Ge₇Sn", "family": "amorphous insulators on silicon, germanium and other cubic channels", "design": {"channel": "Ge7Sn", "host": "Tb", "guest": "P", "share": 0.4, "nitrogen": 0}, "what": "band alignment of amorphous Tb₀.₆P₀.₄O₁.₉ and Ge₇Sn(001), as the mean of 10 stacks", "method": "A stack is periodic, with two abrupt interfaces on Ge₇Sn(001), and has no native oxide, interlayer, hydrogen or fixed charge. The insulator has just enough extra anions to take the electrons of the faces' cut bonds. The channel is an unstrained, ordered cell of eight atoms, and not a random alloy. The insulator was melted and quenched between the faces by the learned potential PET-MAD, with every mass set to 25 u, under restraints that keep the channel whole, its back bonds free of anions, the anions apart and the film unpolarised. Then r²SCAN relaxed it for up to about eight steps at one k-point, with the channel's inner planes held, and lined up the two sides by the potentials at their atoms. The insulator's edges are medians over 6 cells of the glass alone, which PET-MAD quenched and r²SCAN relaxed. They are from PBE0 with 1/ε∞ of exact exchange, in one snapshot of PET-MAD's zero-point and 300 K vibrations. The channel's edges are HSE06's at r²SCAN's lattice, with the valence edge raised as spin–orbit coupling raises r²SCAN's. The code is our DFT code, but for the channel's lattice and spin–orbit shift and the glass's ε∞, which are VASP's. The optical permittivity is from r²SCAN in VASP.", "check_against_measurements": {"summary": "This method failed its check, against internal photoemission from one group on 12 channels and photoemission from seven groups on silicon. Between channels, a change in the insulator's conduction edge over the channel's valence edge was 0.68 eV off (root mean square), where 0.5 was allowed and predicting no change gives 0.70. A change of insulator was 0.69 eV off for electrons, against 0.64, and 0.87 for holes, against 0.92. Without silica, both were about twice as far off as predicting no change. Against internal photoemission, the conduction edges of insulators other than silica lay 0.5 eV too low on silicon, on average, and 0.5 eV too high on germanium. Barriers for holes were 0.7 eV too high on average, and Al₂O₃'s and HfO₂'s on silicon 0.9 to 2.3 eV too high. Nine of the alloy channels weren't compared, SiGe among them. The channel's gap, which the barrier for electrons subtracts, is unchecked, as are the density, the permittivity and the bonds.", "properties": {}}, "known_limit": "Where our DFT code holds a lanthanide's 4f shell in the core, it uses pslibrary's PAW files with an added f projector. That projector was set by agreement with VASP, so a repeat in VASP isn't wholly independent.", "caveats": ["The potential feels no long-range field, and it sets where the ions near the interface end up, and so the interface's dipole. Melting eight pairs again in r²SCAN moved their mean barriers by up to 0.7 eV, and the standard errors leave that out.", "A stack has a gap if r²SCAN gives it over 0.3 eV at its one k-point. The others are averaged in, and the mean is unsound if they are the majority.", "The learned potential treated Tb as Y. DFT has Tb with its 4f shell in the core, so the edges leave out any 4f levels.", "By our own rule, a cell is partly crystallised if its cations' strongest Bragg peak is over half a perfect crystal's. Glassy ones have 0.15 to 0.4 of it, and some lie between.", "The hybrid's gaps of these glasses can miss those of real films by about 2 eV either way. Silica's is 9.9 eV against a measured 8.9 (Afanas'ev and Stesmans, 2000)."], "caution": "Some of these results are doubtful; see the notes after them.", "percent_of_stacks_with_a_gap": 70.0, "channel_gap_ev": 0.019, "values": {"electron_barrier_ev": 3.927, "hole_barrier_ev": 3.334, "insulator_gap_ev": 7.28, "density_g_cm3": 5.621, "optical_permittivity": 3.027}, "standard_errors_of_sampling": {"electron_barrier_ev": 0.205, "hole_barrier_ev": 0.233, "insulator_gap_ev": 0.136, "density_g_cm3": 0.041, "optical_permittivity": 0.019}, "standard_deviation_between_stacks_ev": 0.615, "with_the_glass_edges_from": {"r2scan": {"electron_barrier_ev": 3.102, "hole_barrier_ev": 1.788}, "hse06": {"electron_barrier_ev": 3.459, "hole_barrier_ev": 2.487}, "dielectric_dependent_pbe0_at_rest": {"electron_barrier_ev": 4.055, "hole_barrier_ev": 3.39}}, "partly_crystallised_but_counted_with_the_rest": {"stacks": "0 of 10", "cells_of_the_glass": "0 of 6"}, "definitions": "The barrier for holes is the channel's valence edge less the insulator's, and that for electrons is the insulator's conduction edge less the channel's. By our own rule, the glass's valence edge passes over one filled level for every 20 anions, which in oxides usually puts it 0.2 to 0.7 eV under the highest, and with nitrogen can put it further. Its conduction edge passes over up to as many empty levels that are spread over fewer than ten atoms.", "notes_on_the_results": {"caveats": ["The channel has next to no gap in this calculation, and any that the real one has would lower the barrier for electrons."]}, "run_times": ["r²SCAN and HSE06 on the channel's crystal in our DFT code (8 atoms): 55 s on 16 vCPUs (Intel Xeon).", "melt, quench and vibrations of the glass with PET-MAD, 6 runs (104 atoms): 1,727 to 1,852 s each on 4 vCPUs (AMD EPYC).", "r²SCAN relaxation of the glass in our DFT code, 6 runs (104 atoms): 229 to 888 s each on 16 vCPUs (AMD EPYC, Intel Xeon).", "levels of the glass in our DFT code, once with HSE06 and twice with dielectric-dependent PBE0, 6 runs (104 atoms): 313 to 579 s each on 16 vCPUs (Intel Xeon).", "melt and quench of the insulator on the channel with PET-MAD, 10 runs (237 atoms): 518 to 1,222 s each on 16 vCPUs (AMD EPYC, Intel Xeon).", "r²SCAN relaxation of the stack in our DFT code, 10 runs (237 atoms): 330 to 985 s each on 16 vCPUs (AMD EPYC, Intel Xeon)."]}